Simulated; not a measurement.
{"formula": "RhTe", "space_group": "P6_3/mmc", "property": "dilute substitutional solute", "of": {"solute": "Ba"}, "method": {"name": "r²SCAN supercell, relaxed in a fixed cell and corrected for its strain", "program": "dft", "known_error": "In pure non-magnetic metals, plain r²SCAN missed 22 measured heats of solution by 0.13 eV on average and up to 0.5, 32 changes of volume by 0.6 Å³ and up to 3.8, with transition metals' the worst, and 18 bindings with a vacancy by 0.07 eV and up to 0.2, and all three heats at saturation were 0.3 to 0.7 eV too high; no compound was checked."}, "notes": ["One atom of Ba took the place of one of Te or Rh in a supercell of 48 atoms that repeats every 9.9 Å, and the atoms were relaxed in the fixed cell. Each of two unlike sites was calculated.", "The values leave out spin–orbit coupling.", "The remaining notes are on the crystal's structure and ground state.", "A real form can lie above another if it is made at high pressure or temperature. DFT can also misrank two forms, as r²SCAN puts rutile above anatase, and hcp Co above bcc."], "caution": "Some of these results are doubtful; see the notes after them.", "values": {"replaces": "Te", "heat_of_solution_from_its_element_eV": -0.58, "chemical_potential_of_the_replaced_atom_for_that_heat_from_its_element_eV": -0.73, "heat_of_solution_at_saturation_eV": 2.93, "change_of_volume_Å3_per_solute_atom": 12.4}, "structure": {"cell": {"a": 4.021, "c": 5.708}, "sites": [["Rh", "2a", 0, 0, 0], ["Te", "2c", "1/3", "2/3", 0.25]], "relaxed_in": "r²SCAN", "starting_structure": "a measured one from the Crystallography Open Database"}, "ground_state": {"method": "r²SCAN", "program": "dft", "energy_above_hull_meV_per_atom": 54, "magnetic_order": "none"}, "notes_on_the_results": {"notes": ["Its heat of solution on Te is −0.58 eV, counted from bcc Ba (space group Im-3m), so dissolving it gives off heat. By these energies the host lies above a mixture of other phases, and so can't grow in equilibrium. The conditions that those would set stand in for its growth, with a chemical potential, counted from the element at 0 K, of −0.73 eV for Te. The heat would be 0.66 eV on Rh. At saturation the heat on Te is 2.93 eV, with chemical potentials, counted from the elements at 0 K, of −3.51 eV for Ba and −0.73 eV for Te, in equilibrium with solid Rh₃Te₂ from Alexandria, solid Rh₃Te₄ from the Materials Project and solid BaTe from the Materials Project. That heat depends on how stable solid Rh₃Te₂ really is, for which only a predicted structure was used. The higher the heat at saturation, the less dissolves. The host lies 35 meV per atom above its competing phases of other formulas, and is taken as level with them for the chemical potentials, which is a convention: setting them by the host and some of those phases could move a heat by many times that much.", "With the Ba on Te, relaxing moves the nearest atoms: 6 Rh by 0.19 Å outwards. The Ba stays on the site, and as nearest neighbours has 6 Rh at 2.92 Å. By the cell's stress and the host's bulk modulus, each atom of Ba would swell the crystal by 12.4 Å³, or 62% of a mean atom's volume. For the fixed cell's strain, 0.04 eV has been taken off its energy there. For a large misfit, larger cells changed the heats by up to 0.2 eV in our three tests, and may change them by more. This state has no moments, and no run started with one on the solute.", "On Rh the Ba would change the volume by +34.8 Å³, and has 2 Rh at 2.98 Å and 6 Te at 3.05 Å.", "No site between the atoms was calculated. Each cell was relaxed again after the Ba had been pushed 0.3 Å off its place, so that no symmetry could hold it. That gained no more than 0.02 eV. A lower form may still have been missed. Zero-point motion and the entropy of vibrations are left out.", "The remaining notes are on the crystal's structure and ground state.", "The crystal lies 54 meV per atom above another structure of this formula, one built by analogy with a form of Rh₂SnTe, in space group P2_1/c."]}, "run_times": {"this_property": ["Choice of a supercell: 4 s on 16 vCPUs (AMD EPYC).", "r²SCAN single point, 7 runs: from 29 s (4 atoms, 2,100 k-points) to 80 s (48 atoms, 175 k-points) on 16 vCPUs, summing to 5.8 min.", "r²SCAN relaxation in a fixed cell, 6 runs (48 atoms, 3×3×3 k-mesh): from 22 s (6 steps) to 2.2 min (5 steps) on 16 vCPUs, summing to 5.7 min.", "Together these used 3.1 vCPU-hours.", "Its runs, timed or not, include those on the perfect crystal, but not any shared ones behind its elements' energies and its competing phases."]}}